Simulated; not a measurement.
{"material": "amorphous SiO₂/largely crystalline HfO₂ with an oxide layer of Ho", "family": "dipole layers between amorphous silica and largely crystalline hafnia", "design": {"dopant": "Ho", "codopant": null, "share": 50}, "added_cations_1e14_per_cm2": {"Ho": 7.26}, "method": "Learned potentials made this structure. NEP89 quenched the two films, and PET-MAD relaxed them, and then, with every mass set to 25 u, melted the middle of the stack at 5000 K, held it at 3200 K for 4.5 ps, cooled it to 1400 K in 9 ps and then to 100 K, and relaxed it. r²SCAN in our DFT code at 500 eV (PAW, Γ point, dipole correction) then relaxed it for up to 12 steps, towards 0.12 eV/Å. Atoms tagged 0 stayed where the potentials put them, and those tagged 2 moved as one body. The undoped stacks' and crystalline oxides' values were calculated beforehand in our DFT code, with the same PAW files. A threshold shift is the vacuum step of a blank, which is the same stack with a layer of HfO₂, less this stack's. The learned potential is poor for open 4f shells, so it melted Y in place of Ho, and only the DFT relaxation tells the two apart. There Ho is trivalent, with its 4f electrons held in the core, so their levels are left out of the gap.", "check_against_measurements": "This method missed its check: for six elements, differences between mean shifts were 0.32 V off, where 0.25 was allowed and predicting no change gives 0.44. That supports a large change's direction, and not its size. The other quantities are unchecked. No measured shift was compared for Ho.", "limits": "There is no silicon channel, gate metal or fixed charge, and the layer was put at the interface by hand. The potentials have no explicit long-range electrostatics. PET-MAD's energies favour large dipoles more than r²SCAN's do, so it probably exaggerates differences between layers. The slab's free faces can set its gap. The melt's height is fixed by an assumed volume for each oxide, which the added thickness mostly repeats.", "note": "This is one small glass. Its step scatters from glass to glass by 0.6 to 1.2 V, depending on the layer, so only the mean of many is a prediction. A state's shares are as our DFT code divides it among the atoms, and another division would give other shares.", "caution": "Some of these results are doubtful; see the notes after them.", "zero_of_the_shifts": "The blank only adds HfO₂ to HfO₂, which should shift nothing, yet its vacuum step lies 0.26 ± 0.05 V from that of the stack with no layer, for an unknown cause. So the zero of these shifts is unsure by about that much, and those from the blank were mostly more negative than the measured ones.", "threshold_shift_of_all_cells_V": {"mean": -0.288, "standard_error": 0.065, "cells": 128, "mean_from_the_stack_with_no_layer": -0.023}, "r2SCAN": {"vacuum_step_hafnia_less_silica_eV": -0.354, "slab_gap_eV": 3.812, "highest_filled_state_shares": {"O": 0.96, "Si": 0.0, "Hf": 0.04, "Ho": 0.0}, "lowest_empty_state_shares": {"O": 0.48, "Si": 0.01, "Hf": 0.46, "Ho": 0.05}, "threshold_shift_V": -1.034, "largest_force_left_eV_per_angstrom": 0.034, "dopants": {"Ho": {"effective_coordination_number": 5.72, "oxygen_bond_angstrom": 2.288, "share_of_its_oxygens_on_Si": 0.35, "share_of_its_oxygens_on_Hf": 0.62}}, "Si_O_Si_bridges": 44, "oxygens_on_one_Si": 9, "O_O_bonds": 0}, "structure_from_the_learned_potentials": {"cell_angstrom": [10.5, 10.5, 29.0], "elements": "O O O Si O O Si Si O O O O O O Si O O Si Si O O O Si O O Si Si Si Si O O O Si Si O O O O O O O O O Si O Si O O O O O O Si Si Si O Si O Si O Si O O Si O Si Si O O O O O O O Hf O O O Hf O O O Hf O O O O Hf Hf Hf O Hf Hf Hf O Hf Hf O Hf O Hf Hf O O O Hf Hf O O O O O Hf O O O Hf O O O Hf Hf O Hf O Hf Hf O O O O O O O O O Hf O O O O O O O Ho Ho Ho Ho O O O O O Ho O O Ho O O Ho O O O Ho", "tags": "00101011101100111000011000001111010101111000110011001100011111110000110021212221121112122211212111211121221221111212221222212111111222112222121211111111111111111111", "positions_angstrom": [[1.993, 1.491, 8.772], [4.124, 2.274, 7.375], [2.655, 8.798, 17.071], [9.264, 4.665, 5.85], [8.824, 8.707, 9.76], [5.684, 2.677, 5.343], [4.725, 9.62, 9.336], [1.846, 6.044, 13.96], [9.87, 9.549, 12.008], [8.797, 4.752, 7.405], [9.948, 6.948, 11.616], [0.916, 5.805, 9.695], [2.145, 7.383, 7.835], [10.11, 0.345, 8.527], [6.517, 5.05, 10.689], [2.502, 2.077, 13.08], [3.514, 3.293, 9.718], [0.971, 0.713, 7.764], [4.201, 2.12, 5.769], [4.209, 0.537, 5.407], [8.827, 8.846, 5.86], [8.536, 2.511, 12.123], [8.728, 10.22, 9.145], [0.707, 1.694, 6.481], [6.186, 9.282, 5.839], [2.077, 8.446, 6.602], [9.853, 7.606, 6.17], [4.667, 9.713, 6.228], [9.145, 0.704, 12.046], [5.812, 3.862, 11.477], [7.945, 5.0, 14.399], [6.714, 4.739, 9.099], [0.854, 7.152, 8.799], [9.003, 3.727, 11.174], [7.365, 2.613, 7.474], [5.839, 6.491, 10.963], [4.688, 10.034, 7.816], [3.452, 8.737, 9.937], [10.456, 4.321, 11.59], [0.812, 8.322, 9.956], [4.386, 0.312, 10.494], [10.065, 7.369, 7.796], [2.804, 2.816, 5.196], [7.881, 3.848, 8.392], [8.457, 0.603, 10.503], [1.498, 0.744, 13.046], [1.689, 9.894, 7.207], [1.978, 3.761, 7.473], [1.856, 6.041, 12.292], [8.009, 5.04, 11.411], [3.549, 8.567, 5.927], [7.71, 10.076, 7.863], [6.029, 8.051, 11.336], [0.614, 5.767, 11.295], [2.926, 2.761, 8.342], [8.186, 3.61, 5.177], [1.425, 3.113, 6.088], [6.052, 8.873, 9.903], [3.001, 3.201, 14.239], [2.358, 10.16, 12.154], [9.972, 8.447, 10.876], [9.877, 2.509, 15.587], [8.383, 0.402, 13.483], [3.572, 9.566, 11.346], [9.304, 6.249, 5.434], [7.235, 2.443, 5.852], [7.643, 9.903, 6.253], [7.726, 0.898, 5.561], [8.854, 3.342, 9.602], [4.73, 8.754, 12.185], [0.268, 4.088, 5.517], [0.856, 7.983, 5.618], [8.234, 4.819, 23.77], [6.992, 3.979, 18.186], [1.69, 3.066, 23.394], [5.537, 8.778, 17.462], [8.232, 1.319, 23.766], [0.218, 10.067, 22.009], [9.605, 8.316, 22.295], [4.314, 1.321, 20.14], [1.267, 0.164, 14.537], [0.216, 3.068, 22.007], [5.904, 2.123, 17.333], [1.327, 6.721, 18.626], [0.356, 4.945, 16.705], [2.941, 10.074, 21.811], [9.092, 6.376, 17.873], [1.691, 10.067, 23.396], [1.691, 6.565, 23.39], [6.941, 6.566, 23.398], [7.0, 1.42, 18.856], [0.262, 5.035, 18.704], [4.357, 8.319, 22.293], [0.969, 2.84, 16.71], [2.985, 8.319, 23.762], [9.739, 9.92, 19.268], [8.248, 6.893, 19.667], [9.259, 4.891, 20.118], [6.938, 3.066, 23.395], [1.649, 3.515, 18.704], [8.3, 2.866, 19.584], [5.284, 5.217, 18.507], [0.542, 1.318, 23.822], [6.809, 2.784, 15.724], [2.985, 4.816, 23.761], [9.604, 1.317, 22.295], [2.9, 0.22, 16.224], [5.794, 8.32, 23.823], [5.467, 3.066, 22.005], [9.715, 8.177, 20.237], [7.711, 8.898, 18.922], [4.438, 3.591, 13.719], [3.34, 2.961, 19.686], [2.943, 6.568, 21.807], [2.765, 2.4, 15.652], [5.469, 6.568, 22.008], [4.352, 1.316, 22.295], [0.544, 4.82, 23.82], [1.969, 4.44, 14.367], [8.192, 10.067, 21.812], [6.94, 10.067, 23.395], [9.603, 4.817, 22.295], [8.235, 8.317, 23.768], [7.475, 8.729, 16.778], [0.544, 8.314, 23.821], [2.469, 8.312, 19.048], [4.423, 7.859, 15.932], [6.396, 6.51, 19.417], [1.172, 0.955, 17.133], [7.337, 10.49, 15.972], [7.198, 8.279, 12.401], [8.191, 6.567, 21.812], [0.219, 6.566, 22.001], [5.793, 4.817, 23.82], [0.191, 1.298, 12.305], [4.446, 3.336, 17.996], [4.356, 4.817, 22.291], [5.791, 1.316, 23.821], [2.938, 3.062, 21.808], [2.984, 1.318, 23.771], [4.197, 4.711, 20.134], [8.189, 3.07, 21.811], [4.168, 8.491, 20.052], [5.471, 10.068, 22.002], [6.711, 3.14, 13.524], [6.256, 9.992, 13.884], [8.498, 4.197, 16.313], [5.617, 9.956, 19.349], [5.674, 1.294, 12.901], [9.64, 9.519, 17.299], [4.165, 9.762, 14.99], [9.621, 3.218, 18.14], [1.205, 9.694, 19.35], [4.249, 2.403, 11.527], [2.972, 6.926, 14.696], [9.452, 1.286, 20.1], [0.22, 7.342, 16.47], [0.362, 6.566, 14.391], [4.44, 0.741, 17.391], [9.572, 0.353, 15.418], [8.944, 8.067, 15.396], [6.294, 7.896, 15.17], [4.363, 6.27, 17.191], [8.575, 6.877, 13.624]]}, "structure_after_r2SCAN": {"cell_angstrom": [10.5, 10.5, 29.0], "elements": "O O O Si O O Si Si O O O O O O Si O O Si Si O O O Si O O Si Si Si Si O O O Si Si O O O O O O O O O Si O Si O O O O O O Si Si Si O Si O Si O Si O O Si O Si Si O O O O O O O Hf O O O Hf O O O Hf O O O O Hf Hf Hf O Hf Hf Hf O Hf Hf O Hf O Hf Hf O O O Hf Hf O O O O O Hf O O O Hf O O O Hf Hf O Hf O Hf Hf O O O O O O O O O Hf O O O O O O O Ho Ho Ho Ho O O O O O Ho O O Ho O O Ho O O O Ho", "tags": "00101011101100111000011000001111010101111000110011001100011111110000110021212221121112122211212111211121221221111212221222212111111222112222121211111111111111111111", "positions_angstrom": [[1.993, 1.491, 8.772], [4.124, 2.274, 7.375], [2.352, 8.724, 16.881], [9.264, 4.665, 5.85], [8.811, 8.692, 9.706], [5.684, 2.677, 5.343], [4.685, 9.574, 9.316], [1.648, 5.967, 13.838], [9.778, 9.514, 11.974], [8.797, 4.752, 7.405], [9.839, 6.895, 11.518], [0.851, 5.765, 9.63], [2.145, 7.383, 7.835], [10.11, 0.345, 8.527], [6.406, 4.984, 10.646], [2.346, 2.012, 12.929], [3.501, 3.315, 9.705], [0.971, 0.713, 7.764], [4.201, 2.12, 5.769], [4.209, 0.537, 5.407], [8.827, 8.846, 5.86], [8.402, 2.477, 12.09], [8.722, 10.211, 9.121], [0.707, 1.694, 6.481], [6.186, 9.282, 5.839], [2.077, 8.446, 6.602], [9.853, 7.606, 6.17], [4.667, 9.713, 6.228], [9.014, 0.669, 11.98], [5.729, 3.768, 11.411], [7.71, 4.906, 14.258], [6.676, 4.714, 9.06], [0.854, 7.152, 8.799], [8.9, 3.695, 11.171], [7.365, 2.613, 7.474], [5.692, 6.407, 10.918], [4.688, 10.034, 7.816], [3.398, 8.687, 9.862], [10.35, 4.293, 11.575], [0.792, 8.293, 9.975], [4.316, 0.253, 10.464], [10.065, 7.369, 7.796], [2.804, 2.816, 5.196], [7.881, 3.848, 8.392], [8.343, 0.576, 10.449], [1.331, 0.687, 12.878], [1.689, 9.894, 7.207], [1.978, 3.761, 7.473], [1.754, 6.002, 12.186], [7.9, 5.012, 11.375], [3.549, 8.567, 5.927], [7.71, 10.076, 7.863], [5.913, 7.964, 11.287], [0.506, 5.72, 11.214], [2.926, 2.761, 8.342], [8.186, 3.61, 5.177], [1.425, 3.113, 6.088], [5.994, 8.797, 9.867], [2.816, 3.121, 14.112], [2.216, 10.089, 12.028], [9.917, 8.415, 10.848], [9.574, 2.452, 15.403], [8.24, 0.348, 13.391], [3.468, 9.503, 11.281], [9.304, 6.249, 5.434], [7.235, 2.443, 5.852], [7.643, 9.903, 6.253], [7.726, 0.898, 5.561], [8.828, 3.319, 9.595], [4.609, 8.67, 12.124], [0.268, 4.088, 5.517], [0.856, 7.983, 5.618], [7.863, 4.712, 23.537], [6.666, 3.889, 18.005], [1.319, 2.959, 23.161], [5.266, 8.693, 17.279], [7.861, 1.213, 23.532], [-0.153, 9.96, 21.775], [9.234, 8.21, 22.062], [3.974, 1.219, 19.907], [1.038, 0.104, 14.347], [-0.155, 2.962, 21.773], [5.593, 2.047, 17.163], [0.985, 6.641, 18.401], [0.033, 4.867, 16.509], [2.57, 9.967, 21.577], [8.744, 6.262, 17.65], [1.319, 9.96, 23.163], [1.32, 6.459, 23.156], [6.57, 6.46, 23.164], [6.676, 1.326, 18.664], [-0.063, 4.942, 18.506], [3.986, 8.212, 22.059], [0.683, 2.784, 16.491], [2.614, 8.212, 23.529], [9.412, 9.808, 19.094], [7.903, 6.78, 19.454], [8.91, 4.801, 19.897], [6.566, 2.959, 23.161], [1.332, 3.436, 18.473], [7.976, 2.768, 19.378], [4.951, 5.125, 18.304], [0.171, 1.211, 23.589], [6.576, 2.68, 15.589], [2.614, 4.709, 23.527], [9.233, 1.21, 22.061], [2.627, 0.113, 16.032], [5.422, 8.214, 23.589], [5.095, 2.959, 21.771], [9.39, 8.047, 20.009], [7.398, 8.828, 18.74], [4.269, 3.497, 13.616], [3.006, 2.859, 19.466], [2.572, 6.462, 21.573], [2.525, 2.303, 15.498], [5.098, 6.462, 21.774], [3.981, 1.209, 22.061], [0.172, 4.713, 23.587], [1.78, 4.361, 14.236], [7.821, 9.96, 21.578], [6.569, 9.96, 23.161], [9.231, 4.711, 22.062], [7.864, 8.21, 23.535], [7.221, 8.608, 16.604], [0.173, 8.208, 23.588], [2.132, 8.226, 18.849], [4.181, 7.796, 15.757], [6.05, 6.454, 19.171], [0.808, 0.874, 16.858], [7.132, 10.369, 15.797], [7.091, 8.2, 12.331], [7.82, 6.46, 21.579], [-0.152, 6.46, 21.767], [5.421, 4.71, 23.586], [0.062, 1.28, 12.101], [4.115, 3.247, 17.786], [3.984, 4.71, 22.057], [5.42, 1.21, 23.588], [2.567, 2.956, 21.574], [2.612, 1.212, 23.537], [3.853, 4.614, 19.914], [7.817, 2.964, 21.577], [3.838, 8.408, 19.817], [5.1, 9.961, 21.768], [6.563, 3.041, 13.442], [6.122, 9.903, 13.785], [8.205, 4.119, 16.18], [5.296, 9.871, 19.133], [5.538, 1.201, 12.818], [9.372, 9.358, 17.127], [3.928, 9.707, 14.819], [9.313, 3.129, 17.949], [0.879, 9.616, 19.138], [4.151, 2.329, 11.484], [2.749, 6.869, 14.551], [9.122, 1.19, 19.878], [-0.091, 7.226, 16.306], [0.147, 6.463, 14.231], [4.158, 0.632, 17.214], [9.385, 0.276, 15.337], [8.678, 7.931, 15.207], [6.032, 7.813, 15.001], [4.064, 6.175, 16.977], [8.424, 6.725, 13.46]]}, "notes_on_the_results": {"known_limit": "Where our DFT code holds a lanthanide's 4f shell in the core, it uses pslibrary's PAW files with an added f projector. That projector was set by agreement with VASP, so a repeat in VASP isn't wholly independent. "}, "run_times": ["melt and quench of 2 cells with the learned potential PET-MAD, 64 runs (164 atoms): 2,412 to 5,199 s each on 4 vCPUs (AMD EPYC, Intel Xeon).", "r²SCAN relaxation in our DFT code, 128 runs (164 atoms): 117 to 1,041 s each on 16 vCPUs (AMD EPYC, Intel Xeon).", "HSE06 single point in our DFT code, 4 runs (164 atoms): 493 to 879 s each on 16 vCPUs (AMD EPYC, Intel Xeon)."]}